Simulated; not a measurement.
{"formula": "MgNbPd2", "space_group": "P4/mmm", "property": "plasma frequency and Fermi velocity", "method": {"name": "r²SCAN", "program": "The DFT code and BoltzTraP2 26.3.1", "known_error": "In our tests on 28 metals, its plasma frequencies missed the measured ones by 13% in the median and were mostly too high, most of all in the magnets Fe and FeSn, at 1.7 and 2.6 times the measured."}, "notes": ["BoltzTraP2 interpolated the bands from 720 irreducible k-points. The sums over the Fermi surface are at 300 K, without spin–orbit coupling. The plasma frequency is Drude's, unscreened. All electrons are taken to have one mean free path λ, which isn't calculated. Correlations that make electrons heavier are left out."], "values": {"plasma_frequency_eV": 5.23, "rms_fermi_velocity_1e5_m_per_s": 5.96, "resistivity_times_mean_free_path_1e-16_ohm_m2": 11.5, "lowest_plasma_frequency_eV": 4.82, "highest_plasma_frequency_eV": 5.42, "resistivity_times_mean_free_path_along_best_axis_1e-16_ohm_m2": 10.3, "resistivity_times_mean_free_path_along_worst_axis_1e-16_ohm_m2": 15.2}, "structure": {"cell": {"a": 2.894, "c": 7.557}, "sites": [["Mg", "1a", 0, 0, 0], ["Nb", "1b", 0, 0, 0.5], ["Pd", "2h", 0.5, 0.5, 0.2418]], "relaxed_in": "r²SCAN", "starting_structure": "a calculated one from the Alexandria database"}, "ground_state": {"method": "r²SCAN", "program": "dft", "energy_above_hull_meV_per_atom": 40, "magnetic_order": "none"}, "notes_on_the_results": {"notes": ["The plasma frequency is 5.42 eV in the ab plane and 4.82 along c, with a root mean square of 5.23. On their own k-mesh, these sums have 0.47 states per eV and atom at the Fermi level.", "The resistivity times λ is 10.3 × 10⁻¹⁶ Ω m² in the ab plane and 15.2 along c, with a harmonic mean of 11.5."]}, "run_times": {"this_property": ["r²SCAN single point with band energies, 5 runs (4 atoms, 726 k-points): from 11 s (bands at 126 k-points) to 15 s (bands at 720 k-points) on 4 vCPUs, summing to 64 s.", "BoltzTraP2, band interpolation and Boltzmann transport, 3 runs (4 atoms): from 8 s (4 bands, 126 irreducible k-points) to 11 s (5 bands, 720 irreducible k-points) on 4 vCPUs (AMD EPYC), summing to 28 s.", "Together these used 6.1 vCPU-minutes."]}}